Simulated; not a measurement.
{"material": "amorphous SiO₂/largely crystalline HfO₂ with an oxide layer of 75% Ge and 25% Ca", "family": "dipole layers between amorphous silica and largely crystalline hafnia", "design": {"dopant": "Ge", "codopant": "Ca", "share": 25}, "added_cations_1e14_per_cm2": {"Ca": 1.81, "Ge": 5.44}, "method": "Learned potentials made this structure. NEP89 quenched the two films, and PET-MAD relaxed them, and then, with every mass set to 25 u, melted the middle of the stack at 5000 K, held it at 3200 K for 4.5 ps, cooled it to 1400 K in 9 ps and then to 100 K, and relaxed it. r²SCAN at 500 eV (PAW, Γ point, dipole correction) then relaxed it for up to 12 steps, towards 0.12 eV/Å. Atoms tagged 0 stayed where the potentials put them, and those tagged 2 moved as one body. The undoped stacks' and crystalline oxides' values were calculated beforehand in the DFT code, with the same PAW files. A threshold shift is the vacuum step of a blank, which is the same stack with a layer of HfO₂, less this stack's.", "check_against_measurements": "This method missed its check: for six elements, differences between mean shifts were 0.32 V off, where 0.25 was allowed and predicting no change gives 0.44. That supports a large change's direction, and not its size. The other quantities are unchecked. No measured shift was compared for Ca. No measured shift was compared for Ge.", "limits": "There is no silicon channel, gate metal or fixed charge, and the layer was put at the interface by hand. The potentials have no explicit long-range electrostatics. PET-MAD's energies favour large dipoles more than r²SCAN's do, so it probably exaggerates differences between layers. The slab's free faces can set its gap. The melt's height is fixed by an assumed volume for each oxide, which the added thickness mostly repeats.", "note": "This is one small glass. Its step scatters from glass to glass by 0.6 to 1.2 V, depending on the layer, so only the mean of many is a prediction. A state's shares are as the DFT code divides it among the atoms, and another division would give other shares.", "zero_of_the_shifts": "The blank only adds HfO₂ to HfO₂, which should shift nothing, yet its vacuum step lies 0.26 ± 0.05 V from that of the stack with no layer, for an unknown cause. So the zero of these shifts is unsure by about that much, and those from the blank were mostly more negative than the measured ones. This layer's mean shift is negative from the blank and positive from the stack with no layer, so the calculation doesn't show which way it moves a threshold.", "threshold_shift_of_all_cells_V": {"mean": -0.26, "standard_error": 0.087, "cells": 128, "mean_from_the_stack_with_no_layer": 0.005}, "r2SCAN": {"vacuum_step_hafnia_less_silica_eV": 0.173, "slab_gap_eV": 3.557, "highest_filled_state_shares": {"O": 0.96, "Si": 0.0, "Hf": 0.04, "Ca": 0.0, "Ge": 0.0}, "lowest_empty_state_shares": {"O": 0.62, "Si": 0.13, "Hf": 0.05, "Ca": 0.02, "Ge": 0.19}, "threshold_shift_V": -1.692, "largest_force_left_eV_per_angstrom": 0.085, "dopants": {"Ca": {"effective_coordination_number": 3.62, "oxygen_bond_angstrom": 2.258, "share_of_its_oxygens_on_Si": 0.25, "share_of_its_oxygens_on_Hf": 0.88}, "Ge": {"effective_coordination_number": 4.61, "oxygen_bond_angstrom": 1.81, "share_of_its_oxygens_on_Si": 0.24, "share_of_its_oxygens_on_Hf": 0.76}}, "Si_O_Si_bridges": 44, "oxygens_on_one_Si": 8, "O_O_bonds": 0}, "structure_from_the_learned_potentials": {"cell_angstrom": [10.5, 10.5, 29.0], "elements": "O Si O Si O O O Si O O Si Si O O Si Si O Si O Si O O O O O O Si O O Si Si O Si O O O O O O O O O Si O Si Si Si Si O O O O O O O O Si Si O O O O Si Si O O Si O O O O Si O O Hf O Hf O O O O O O O Hf Hf O Hf O O O O O O O O O O O Hf O Hf O O O Hf Hf O Hf O Hf O O O O Hf O O O O O Hf Hf Hf O Hf O Hf O O O O O Hf Hf O Hf Hf Hf O Hf O Hf O Ca O O Ge Ge O O O O O O O Ge O Ge Ca Ge O O Ge O O", "tags": "1001101011100111000101100011100111001000000110010111100010001011001111101211211111111112221221112222222121112221222121212221111122212112222111221111111111111111111111", "positions_angstrom": [[5.921, 1.169, 12.162], [8.084, 5.656, 6.544], [2.458, 1.23, 7.741], [0.607, 1.546, 11.928], [4.03, 6.033, 9.851], [4.621, 7.228, 5.45], [2.481, 3.075, 9.797], [8.967, 0.831, 7.129], [4.036, 7.103, 12.208], [5.747, 7.99, 10.311], [2.891, 3.362, 11.333], [7.81, 8.662, 6.746], [7.625, 8.585, 8.379], [8.302, 6.562, 10.496], [3.096, 6.298, 11.152], [6.542, 9.122, 9.462], [8.011, 5.58, 8.173], [2.859, 3.557, 5.712], [8.404, 7.239, 6.218], [8.205, 6.481, 12.103], [5.014, 1.647, 7.187], [8.062, 10.346, 13.049], [9.788, 2.578, 12.044], [6.356, 9.006, 6.114], [0.539, 3.223, 7.909], [4.599, 8.04, 7.913], [5.879, 2.469, 11.204], [9.352, 4.263, 10.022], [5.386, 2.964, 17.576], [5.016, 5.669, 5.864], [3.93, 6.607, 8.339], [7.252, 10.011, 10.629], [1.239, 7.393, 9.162], [2.571, 4.896, 11.756], [9.648, 1.973, 6.18], [4.716, 5.544, 7.441], [0.819, 0.905, 10.455], [10.43, 6.488, 8.897], [6.643, 5.344, 5.78], [5.637, 10.237, 8.703], [2.336, 6.854, 8.097], [2.965, 3.714, 7.323], [6.07, 1.26, 8.334], [7.264, 3.272, 11.534], [5.528, 7.678, 11.904], [10.417, 3.417, 6.39], [4.815, 8.59, 6.384], [5.436, 3.199, 15.987], [9.85, 0.458, 8.423], [9.803, 9.433, 10.896], [5.742, 9.101, 12.65], [1.948, 2.399, 12.252], [1.808, 7.161, 10.681], [3.967, 4.629, 5.117], [7.546, 1.38, 7.687], [0.984, 8.976, 8.988], [6.73, 10.28, 12.141], [3.644, 0.997, 6.598], [3.87, 9.921, 6.168], [9.304, 4.615, 6.16], [4.489, 3.197, 11.573], [1.226, 3.705, 5.408], [9.071, 5.746, 9.355], [8.816, 3.741, 11.438], [8.76, 9.914, 6.341], [3.258, 1.998, 5.352], [0.076, 10.171, 9.66], [10.467, 6.854, 15.82], [5.915, 2.2, 9.625], [5.878, 9.914, 16.288], [0.302, 0.347, 13.018], [2.073, 2.758, 8.275], [8.79, 4.977, 12.547], [3.289, 9.132, 22.062], [6.939, 6.009, 16.554], [1.069, 9.532, 16.536], [1.537, 8.018, 22.347], [6.723, 5.02, 18.494], [1.606, 0.06, 19.513], [0.039, 2.413, 18.187], [1.72, 7.874, 20.295], [8.518, 7.447, 20.126], [2.772, 2.402, 18.003], [7.613, 7.258, 15.087], [3.315, 1.237, 19.65], [3.228, 6.484, 19.712], [6.949, 9.117, 18.972], [10.288, 0.105, 23.45], [8.536, 4.202, 23.876], [5.035, 4.202, 23.883], [1.588, 5.199, 20.166], [8.539, 1.396, 23.825], [1.54, 9.456, 23.874], [4.927, 7.869, 20.211], [3.452, 0.081, 17.51], [8.622, 4.761, 16.088], [10.287, 9.132, 22.061], [8.536, 9.454, 23.876], [5.037, 6.645, 23.826], [3.289, 5.352, 23.452], [10.284, 1.355, 21.865], [3.289, 0.101, 23.453], [1.534, 6.646, 23.819], [1.563, 6.7, 18.15], [1.533, 1.398, 23.822], [10.326, 1.324, 19.75], [0.096, 6.603, 19.735], [9.158, 1.408, 15.378], [6.788, 0.103, 23.452], [3.29, 3.882, 22.061], [8.536, 2.767, 22.35], [8.51, 2.22, 20.288], [6.783, 3.883, 22.062], [3.289, 1.355, 21.87], [5.038, 9.453, 23.879], [0.226, 0.245, 15.278], [6.782, 6.606, 21.87], [5.81, 7.234, 17.668], [6.785, 9.134, 22.06], [1.596, 2.528, 20.258], [10.287, 6.604, 21.866], [8.536, 8.018, 22.35], [6.786, 5.351, 23.454], [1.735, 8.945, 18.251], [3.531, 4.87, 18.298], [7.414, 0.642, 16.226], [8.794, 9.524, 16.721], [5.121, 9.224, 17.976], [1.54, 4.204, 23.876], [3.289, 6.605, 21.868], [5.041, 1.396, 23.828], [5.052, 0.149, 19.566], [8.539, 6.643, 23.82], [1.39, 3.872, 18.577], [6.527, 6.753, 19.672], [10.288, 3.88, 22.061], [5.037, 8.015, 22.351], [1.539, 2.766, 22.348], [10.288, 5.352, 23.449], [10.014, 5.07, 18.515], [7.114, 0.713, 19.833], [3.507, 7.992, 18.02], [5.036, 2.765, 22.353], [6.786, 1.357, 21.868], [8.52, 3.298, 14.461], [1.15, 4.501, 16.53], [10.358, 8.38, 18.696], [9.511, 9.359, 12.67], [3.058, 1.514, 16.5], [1.772, 1.417, 15.37], [8.472, 7.181, 17.505], [4.088, 2.469, 15.444], [8.958, 10.277, 19.593], [9.923, 9.042, 14.424], [4.855, 2.734, 20.11], [6.62, 6.598, 12.426], [10.127, 5.379, 16.757], [7.335, 1.281, 17.988], [8.659, 8.737, 18.576], [2.853, 6.06, 16.484], [5.14, 4.094, 18.933], [5.544, 4.794, 15.653], [9.136, 7.619, 12.668], [9.07, 7.968, 15.741], [6.674, 2.375, 15.318], [5.016, 5.4, 20.192]]}, "structure_after_r2SCAN": {"cell_angstrom": [10.5, 10.5, 29.0], "elements": "O Si O Si O O O Si O O Si Si O O Si Si O Si O Si O O O O O O Si O O Si Si O Si O O O O O O O O O Si O Si Si Si Si O O O O O O O O Si Si O O O O Si Si O O Si O O O O Si O O Hf O Hf O O O O O O O Hf Hf O Hf O O O O O O O O O O O Hf O Hf O O O Hf Hf O Hf O Hf O O O O Hf O O O O O Hf Hf Hf O Hf O Hf O O O O O Hf Hf O Hf Hf Hf O Hf O Hf O Ca O O Ge Ge O O O O O O O Ge O Ge Ca Ge O O Ge O O", "tags": "1001101011100111000101100011100111001000000110010111100010001011001111101211211111111112221221112222222121112221222121212221111122212112222111221111111111111111111111", "positions_angstrom": [[6.03, 1.226, 12.163], [8.084, 5.656, 6.544], [2.458, 1.23, 7.741], [0.706, 1.644, 11.838], [4.078, 6.073, 9.849], [4.621, 7.228, 5.45], [2.541, 3.141, 9.764], [8.967, 0.831, 7.129], [4.107, 7.182, 12.192], [5.8, 8.02, 10.325], [2.986, 3.436, 11.295], [7.81, 8.662, 6.746], [7.625, 8.585, 8.379], [8.342, 6.63, 10.514], [3.16, 6.367, 11.153], [6.58, 9.158, 9.483], [8.011, 5.58, 8.173], [2.859, 3.557, 5.712], [8.404, 7.239, 6.218], [8.302, 6.582, 12.134], [5.014, 1.647, 7.187], [8.195, 10.419, 13.045], [9.892, 2.665, 11.997], [6.356, 9.006, 6.114], [0.539, 3.223, 7.909], [4.599, 8.04, 7.913], [5.959, 2.511, 11.196], [9.389, 4.324, 10.027], [5.956, 3.389, 17.623], [5.016, 5.669, 5.864], [3.93, 6.607, 8.339], [7.312, 10.046, 10.627], [1.24, 7.396, 9.169], [2.656, 4.957, 11.746], [9.648, 1.973, 6.18], [4.716, 5.544, 7.441], [0.886, 0.998, 10.352], [10.43, 6.488, 8.897], [6.643, 5.344, 5.78], [5.637, 10.237, 8.703], [2.336, 6.854, 8.097], [2.965, 3.714, 7.323], [6.07, 1.26, 8.334], [7.324, 3.348, 11.452], [5.612, 7.745, 11.927], [10.417, 3.417, 6.39], [4.815, 8.59, 6.384], [5.972, 3.579, 16.032], [9.85, 0.458, 8.423], [9.892, 9.527, 10.93], [5.829, 9.173, 12.656], [2.045, 2.473, 12.192], [1.85, 7.194, 10.675], [3.967, 4.629, 5.117], [7.546, 1.38, 7.687], [0.984, 8.976, 8.988], [6.848, 10.34, 12.165], [3.644, 0.997, 6.598], [3.87, 9.921, 6.168], [9.304, 4.615, 6.16], [4.573, 3.258, 11.532], [1.226, 3.705, 5.408], [9.061, 5.782, 9.368], [8.867, 3.805, 11.451], [8.76, 9.914, 6.341], [3.258, 1.998, 5.352], [0.121, 10.211, 9.656], [10.933, 7.227, 15.839], [5.934, 2.198, 9.618], [6.451, 10.325, 16.324], [0.516, 0.468, 12.935], [2.073, 2.758, 8.275], [8.872, 5.056, 12.549], [3.91, 9.628, 22.086], [7.444, 6.361, 16.644], [1.638, 9.798, 16.433], [2.158, 8.514, 22.372], [7.325, 5.436, 18.57], [2.192, 0.527, 19.484], [0.634, 2.877, 18.23], [2.323, 8.356, 20.3], [9.128, 7.932, 20.165], [3.344, 2.811, 17.998], [8.039, 7.618, 15.175], [3.9, 1.697, 19.69], [3.828, 6.952, 19.757], [7.533, 9.582, 18.993], [10.909, 0.601, 23.475], [9.157, 4.698, 23.901], [5.656, 4.698, 23.908], [2.189, 5.678, 20.207], [9.16, 1.893, 23.85], [2.16, 9.952, 23.899], [5.551, 8.346, 20.232], [3.972, 0.436, 17.464], [9.175, 5.158, 16.213], [10.908, 9.628, 22.086], [9.157, 9.95, 23.901], [5.658, 7.141, 23.851], [3.91, 5.848, 23.477], [10.905, 1.851, 21.89], [3.91, 0.598, 23.478], [2.155, 7.142, 23.844], [2.134, 7.136, 18.155], [2.154, 1.894, 23.847], [10.924, 1.78, 19.782], [0.696, 7.073, 19.775], [9.726, 1.695, 15.322], [7.408, 0.599, 23.477], [3.911, 4.378, 22.086], [9.156, 3.263, 22.375], [9.113, 2.686, 20.299], [7.404, 4.379, 22.087], [3.91, 1.852, 21.895], [5.659, 9.949, 23.904], [0.748, 0.472, 15.183], [7.403, 7.102, 21.895], [6.358, 7.644, 17.718], [7.406, 9.63, 22.085], [2.212, 3.003, 20.279], [10.908, 7.101, 21.891], [9.157, 8.514, 22.375], [7.407, 5.847, 23.479], [2.315, 9.39, 18.223], [4.114, 5.305, 18.345], [7.972, 1.043, 16.253], [9.356, 9.918, 16.735], [5.692, 9.651, 18.024], [2.161, 4.7, 23.901], [3.909, 7.102, 21.893], [5.662, 1.892, 23.853], [5.626, 0.626, 19.549], [9.159, 7.14, 23.845], [2.0, 4.322, 18.625], [7.133, 7.204, 19.717], [10.909, 4.376, 22.086], [5.658, 8.511, 22.376], [2.16, 3.263, 22.373], [10.909, 5.848, 23.474], [10.613, 5.52, 18.59], [7.716, 1.191, 19.851], [4.082, 8.424, 18.095], [5.657, 3.261, 22.378], [7.407, 1.853, 21.893], [9.194, 3.689, 14.628], [1.728, 4.928, 16.556], [10.945, 8.826, 18.686], [9.671, 9.464, 12.719], [3.551, 1.885, 16.501], [2.247, 1.736, 15.376], [8.986, 7.595, 17.589], [4.652, 2.797, 15.477], [9.554, 10.739, 19.611], [10.27, 9.252, 14.393], [5.45, 3.193, 20.146], [6.716, 6.691, 12.476], [10.706, 5.789, 16.835], [7.939, 1.726, 17.994], [9.24, 9.181, 18.623], [3.452, 6.493, 16.534], [5.721, 4.543, 18.975], [6.031, 5.185, 15.713], [9.247, 7.721, 12.676], [9.51, 8.301, 15.833], [7.252, 2.805, 15.356], [5.603, 5.868, 20.228]]}, "run_times": ["melt and quench of 2 cells with the learned potential PET-MAD, 64 runs (166 atoms): 2,285 to 4,811 s each on 4 vCPUs (AMD EPYC, Intel Xeon).", "r²SCAN relaxation, 128 runs (166 atoms): 95 to 694 s each on 16 vCPUs (AMD EPYC, Intel Xeon).", "HSE06 single point, 4 runs (166 atoms): 393 to 558 s each on 16 vCPUs (AMD EPYC)."]}